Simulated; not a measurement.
{"formula": "K2UI5", "space_group": "Pnma", "property": "band gap", "method": {"name": "HSE06, without phonons or spin–orbit coupling", "program": "dft", "known_error": "We have no test on such magnets, and in our tests on four magnetic dioxides of actinides HSE06 missed the measured gap by 0.3 eV on average."}, "notes": ["The least direct gap is taken within one spin.", "HSE06's band edges were sought on its k-mesh, at points where the ground state's bands lie at or near their edges, and where its own levels pointed to a narrower gap. So a place that symmetry doesn't fix is usually taken from those bands, and is only rough.", "Spin–orbit coupling, which is left out, splits a partly filled f shell, and may change this gap markedly.", "Coordinates of k are in the reciprocal axes of the conventional cell.", "The remaining notes are on the crystal's structure and ground state.", "The ground state's moments on uranium are the spins alone, without the orbital moments that spin–orbit coupling brings. The real moments on uranium, and their order, may be quite different, or they may vanish.", "r²SCAN+U can choose the wrong magnetic order, or give one to a crystal that really has none."], "caution": "The crystal's structure or ground state is in some doubt; see the notes after the results.", "structure": {"cell": {"a": 14.488, "b": 9.905, "c": 9.2}, "sites": [["K", "8d", 0.1722, 0.0038, 0.0573], ["U", "4c", 0.0041, 0.25, 0.577], ["I", "4c", 0.0056, 0.25, 0.9345], ["I", "4c", 0.1828, 0.25, 0.3705], ["I", "4c", 0.2902, 0.25, 0.8359], ["I", "8d", 0.0788, 0.5451, 0.6699]], "relaxed_in": "r²SCAN+U (U = 1 eV on uranium)", "starting_structure": "a calculated one from the Materials Project"}, "values": {"band_gap_eV": 2.87, "gap_type": "indirect, but nearly direct", "valence_top_at": "Γ", "conduction_bottom_at": "near k = (0, 0, 0.33)", "least_direct_gap_eV": 2.89, "least_direct_gap_at": "near k = (0, 0, 0.33)", "band_gap_with_spin_orbit_eV": null, "sizes_of_the_largest_moments_within_atomic_spheres_μB": {"U": 2.87}}, "ground_state": {"method": "r²SCAN+U", "program": "dft", "energy_above_hull_meV_per_atom": 0, "band_gap_eV": 2.25, "band_gap_with_spin_orbit_eV": 2.08, "magnetic_order": "ferromagnetic", "kind_of_order_is_decided_in_this_method": false}, "notes_on_the_results": {"notes": ["At their nearest, the two edges' k-points lie 0.23 Å⁻¹ apart.", "Both edges belong to the majority spin.", "HSE06 with spin–orbit coupling isn't set up here for magnets. The change that the coupling makes in r²SCAN+U would leave a gap of 2.69 eV, but what it does to this partly filled shell there needn't hold in HSE06.", "The remaining notes are on the crystal's structure and ground state.", "The magnetic order is undecided, since the lowest states are too close to rank with confidence.", "The ground state's band edges weren't searched for again with spin–orbit coupling, so its gap with that may be too wide."]}, "run_times": {"this_property": ["HSE06 single point with band energies, with its SCF unconverged, 2 runs (32 atoms, 4 k-points, bands at 7 k-points, spin-polarised): 8.1 to 10 min each on 32 vCPUs (Intel Xeon).", "PBEsol+U single point, 2 runs (32 atoms, 4 k-points, spin-polarised): 2.7 to 9.5 min each on 4 vCPUs (Intel Xeon).", "PBEsol+U search for the lowest filling of the orbitals (32 atoms, 4 k-points, spin-polarised, light settings): 9.4 min on 4 vCPUs (Intel Xeon).", "HSE06 single point with band energies (32 atoms, 4 k-points, bands at 7 k-points, spin-polarised): 49 min on 32 vCPUs (Intel Xeon).", "Together these used 37 vCPU-hours."]}}